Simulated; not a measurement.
{"formula": "SrYAl3O7", "space_group": "Cmm2", "property": "Pockels effect", "method": {"name": "r²SCAN perturbation theory for χ⁽²⁾, the Raman tensors, the Born charges and the vibrations at Γ, in a clamped cell at 0 K and at low optical frequency", "program": "The DFT code for χ⁽²⁾, the Raman tensors and the refractive indices for the vibrations, the Born charges and the clamped permittivity for the crystal's structure, with our own scripts for combining those by Veithen, Gonze and Ghosez's formula", "known_error": "In our tests on ten bulk crystals with gaps over 1.5 eV in r²SCAN, a main entry was typically 16% from the measured one and 0.6 to 1.3 times it, but three or four times off against films of AlN and GaN, and other entries were rougher."}, "notes": ["r is in Voigt's notation, with x, y and z along a, b and c. Symmetry gives the entries that aren't listed, and all change sign in the inverted crystal.", "Each largest value is over all polarisations of the light and directions of the field. The field's sense, which isn't given, is the one that makes r positive, and its parts' signs follow that.", "A field E changes the refractive index n by −n³rE/2.", "The remaining notes are on the crystal's structure and ground state.", "The gap in r²SCAN is typically 20 to 30% too narrow, by our tests."], "values": {"largest_r_pm_per_V": 0.7, "largest_n3r_pm_per_V": 3.72, "largest_n3r_over_the_permittivity_along_the_field_pm_per_V": 0.47, "of_the_largest_r": {"light_polarised": "along c", "field": "along c", "electrons_part_pm_per_V": 0.13, "ions_part_pm_per_V": 0.57, "clamped_permittivity_along_the_field": 7.91, "vibrations_that_give_most": [{"frequency_cm-1": 188, "part_pm_per_V": 0.49, "kinetic_energy": "49% on O, 26% on Y and 17% on Sr"}]}, "r_pm_per_V": {"r33": 0.7, "r13": 0.45, "r51": 0.2, "r23": 0.19, "r42": -0.14}, "electrons_parts_pm_per_V": {"r33": 0.13, "r13": 0.09, "r51": 0.09, "r23": -0.13, "r42": -0.13}, "ions_parts_pm_per_V": {"r33": 0.57, "r13": 0.35, "r51": 0.11, "r23": 0.32, "r42": -0.01}, "refractive_indices_for_light_polarised": {"along a": 1.766, "along b": 1.738, "along c": 1.747}}, "structure": {"cell": {"a": 10.906, "b": 11.109, "c": 5.118}, "sites": [["Sr", "4e", 0, 0.1611, 0], ["Y", "4d", 0.3405, 0, 0.0268], ["Al", "4c", 0.25, 0.25, 0.4998], ["Al", "4d", 0.1498, 0, 0.47], ["Al", "4e", 0, 0.3601, 0.5496], ["O", "2a", 0, 0, 0.3583], ["O", "2b", 0, 0.5, 0.7127], ["O", "4d", 0.1628, 0, 0.8054], ["O", "4e", 0, 0.3746, 0.2106], ["O", "8f", 0.1257, 0.2897, 0.6952], ["O", "8f", 0.2203, 0.122, 0.3034]], "relaxed_in": "r²SCAN", "starting_structure": "a calculated one from the Materials Project"}, "ground_state": {"method": "r²SCAN", "program": "dft", "energy_above_hull_meV_per_atom": 18, "magnetic_order": "none"}, "notes_on_the_results": {"notes": ["The electrons' response keeps r²SCAN's own gap, which is about 5.0 eV on its k-mesh, though a mesh can miss the band edges. The cell is clamped, as above its acoustic resonances, so the part that a piezoelectric strain adds is left out.", "The product n³r is largest for about the same light and field as r.", "The ratio of n³r to the clamped permittivity along the field is largest for about the same light and field as r.", "The structure was relaxed with older ones. The vibrations and the Born charges have the older ones too."]}, "run_times": {"this_property": ["r²SCAN DFPT Γ-point phonons, permittivity and Born charges with their ground state (24 atoms, 32 k-points, further k-points of its own for the field's response): 40 s on 16 vCPUs (AMD EPYC).", "r²SCAN DFPT Raman tensors and χ⁽²⁾ with their ground state (24 atoms, 12 k-points, further k-points of its own for the field's response): 79 s on 16 vCPUs (Intel Xeon).", "Together these used 32 vCPU-minutes."]}}